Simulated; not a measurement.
{"material": "amorphous B₀.₈Sc₀.₂O₁.₅ on Ge", "family": "amorphous insulators on silicon, germanium and other cubic channels", "design": {"channel": "Ge", "host": "B", "guest": "Sc", "share": 0.2, "nitrogen": 0}, "what": "one cell of amorphous B₀.₈Sc₀.₂O₁.₅", "formula": "Sc10B40O75", "method": "Quenched from the melt with the learned potential PET-MAD, which also gave the vibrations, and relaxed with its cell in r²SCAN (our DFT code). The gap with vibrations is from one snapshot, so its difference from the gap at rest is noisy. A gap is at Γ. It passes over one filled level for every 20 anions, and up to as many empty ones that are spread over fewer than ten atoms. The optical permittivity is from r²SCAN in VASP.", "check_against_measurements": {"summary": "This method failed its check, against internal photoemission from one group on 12 channels and photoemission from seven groups on silicon. Between channels, a change in the insulator's conduction edge over the channel's valence edge was 0.68 eV off (root mean square), where 0.5 was allowed and predicting no change gives 0.70. A change of insulator was 0.69 eV off for electrons, against 0.64, and 0.87 for holes, against 0.92. Without silica, both were about twice as far off as predicting no change. Against internal photoemission, the conduction edges of insulators other than silica lay 0.5 eV too low on silicon, on average, and 0.5 eV too high on germanium. Barriers for holes were 0.7 eV too high on average, and Al₂O₃'s and HfO₂'s on silicon 0.9 to 2.3 eV too high. Nine of the alloy channels weren't compared, SiGe among them. The channel's gap, which the barrier for electrons subtracts, is unchecked, as are the density, the permittivity and the bonds.", "properties": {}}, "caveats": ["By our own rule, a cell is partly crystallised if its cations' strongest Bragg peak is over half a perfect crystal's. Glassy ones have 0.15 to 0.4 of it, and some lie between.", "The hybrid's gaps of these glasses can miss those of real films by about 2 eV either way. Silica's is 9.9 eV against a measured 8.9 (Afanas'ev and Stesmans, 2000)."], "quench_ps": 13.8, "partly_crystallised": false, "density_g_cm3": 2.078, "optical_permittivity_zz": 2.411, "gap_ev": {"r2scan": 4.945, "hse06": 6.335, "dielectric_dependent_pbe0": 8.966, "dielectric_dependent_pbe0_with_vibrations": 8.633}, "cations": {"B": {"anions_around": 3.05, "median_bond_angstrom": 1.374}, "Sc": {"anions_around": 5.9, "median_bond_angstrom": 2.129}}, "largest_force_left_ev_angstrom": 0.032, "structure_from_learned_potential": {"lattice_angstrom": [[11.975, 0.0, 0.0], [0.0, 11.975, 0.0], [0.0, 0.0, 11.975]], "sites_fractional": [["Sc", 0.7203, 0.2727, 0.2209], ["O", 0.9298, 0.6327, 0.6184], ["O", 0.4991, 0.0701, 0.063], ["O", 0.2607, 0.3334, 0.4793], ["O", 0.0537, 0.5794, 0.9268], ["O", 0.2575, 0.7951, 0.6025], ["O", 0.0523, 0.0159, 0.4351], ["B", 0.6763, 0.7973, 0.6693], ["O", 0.0637, 0.5534, 0.5001], ["O", 0.7015, 0.1535, 0.7336], ["O", 0.6376, 0.8263, 0.7734], ["O", 0.116, 0.6212, 0.3127], ["O", 0.9715, 0.0464, 0.883], ["O", 0.9412, 0.9349, 0.2857], ["B", 0.0462, 0.8986, 0.7135], ["O", 0.0325, 0.8417, 0.6154], ["B", 0.0383, 0.2399, 0.2993], ["B", 0.9831, 0.1194, 0.9693], ["Sc", 0.2925, 0.9918, 0.7574], ["Sc", 0.9376, 0.6186, 0.8197], ["O", 0.7789, 0.75, 0.6609], ["B", 0.9169, 0.1438, 0.1628], ["B", 0.5752, 0.1311, 0.0083], ["B", 0.5215, 0.4993, 0.5212], ["B", 0.5614, 0.8317, 0.2055], ["Sc", 0.1616, 0.9302, 0.5265], ["B", 0.9683, 0.5347, 0.5626], ["O", 0.9576, 0.5005, 0.3416], ["O", 0.6402, 0.2104, 0.0629], ["B", 0.7716, 0.2107, 0.6631], ["B", 0.8595, 0.4115, 0.6805], ["B", 0.8517, 0.783, 0.9932], ["O", 0.7917, 0.3196, 0.6764], ["O", 0.5754, 0.5074, 0.4238], ["Sc", 0.2813, 0.5475, 0.2486], ["Sc", 0.4157, 0.7708, 0.6132], ["B", 0.1747, 0.0125, 0.1366], ["O", 0.4125, 0.0825, 0.2555], ["O", 0.6032, 0.8126, 0.5814], ["O", 0.9054, 0.1209, 0.0525], ["B", 0.4024, 0.8807, 0.9324], ["O", 0.8213, 0.1489, 0.579], ["B", 0.3645, 0.0348, 0.4964], ["O", 0.4034, 0.3095, 0.8396], ["Sc", 0.722, 0.5569, 0.3635], ["O", 0.8229, 0.1341, 0.2263], ["B", 0.75, 0.7474, 0.1759], ["O", 0.676, 0.844, 0.1806], ["O", 0.5626, 0.3055, 0.2655], ["O", 0.7802, 0.6451, 0.4887], ["B", 0.3698, 0.3658, 0.4771], ["B", 0.4241, 0.4188, 0.8664], ["O", 0.5222, 0.7342, 0.2497], ["B", 0.5039, 0.0324, 0.1769], ["B", 0.4496, 0.7248, 0.3377], ["O", 0.4908, 0.4731, 0.791], ["O", 0.0194, 0.1737, 0.2088], ["O", 0.9528, 0.2999, 0.344], ["O", 0.2509, 0.5756, 0.8886], ["B", 0.7897, 0.1094, 0.4795], ["O", 0.4488, 0.8922, 0.7334], ["O", 0.3561, 0.6672, 0.3377], ["B", 0.0707, 0.5276, 0.3753], ["B", 0.8243, 0.6776, 0.5835], ["O", 0.7387, 0.2587, 0.8973], ["O", 0.1567, 0.4424, 0.3508], ["O", 0.8703, 0.4759, 0.7688], ["O", 0.5953, 0.1177, 0.8954], ["B", 0.3213, 0.0212, 0.2891], ["B", 0.3277, 0.2306, 0.874], ["O", 0.3024, 0.02, 0.5894], ["O", 0.6995, 0.1395, 0.4178], ["O", 0.0807, 0.7979, 0.2393], ["O", 0.3231, 0.1322, 0.819], ["O", 0.5073, 0.8543, 0.9192], ["B", 0.6772, 0.1788, 0.8419], ["O", 0.7345, 0.6607, 0.2423], ["O", 0.4692, 0.0692, 0.4913], ["B", 0.5909, 0.8289, 0.4655], ["O", 0.4332, 0.6487, 0.7142], ["B", 0.4925, 0.553, 0.7118], ["O", 0.9783, 0.8689, 0.8013], ["O", 0.1428, 0.2442, 0.3469], ["B", 0.9023, 0.402, 0.3348], ["O", 0.275, 0.5646, 0.09], ["O", 0.0697, 0.1931, 0.9678], ["O", 0.6044, 0.0682, 0.2363], ["Sc", 0.1205, 0.6991, 0.5974], ["O", 0.1153, 0.6351, 0.7518], ["B", 0.9425, 0.9358, 0.8874], ["O", 0.2118, 0.0906, 0.064], ["O", 0.4433, 0.3017, 0.4122], ["B", 0.9566, 0.9921, 0.3884], ["O", 0.2425, 0.9774, 0.2214], ["O", 0.0703, 0.9636, 0.1335], ["B", 0.1849, 0.339, 0.3944], ["O", 0.131, 0.9739, 0.7128], ["O", 0.4112, 0.4551, 0.5309], ["O", 0.8507, 0.0219, 0.4288], ["O", 0.9194, 0.4355, 0.5792], ["O", 0.5641, 0.5385, 0.6197], ["O", 0.3913, 0.4648, 0.965], ["O", 0.3974, 0.4297, 0.2668], ["O", 0.6552, 0.8869, 0.3997], ["B", 0.7249, 0.274, 0.0094], ["B", 0.4702, 0.3578, 0.3073], ["O", 0.8836, 0.8933, 0.9734], ["B", 0.1423, 0.5965, 0.8605], ["B", 0.1047, 0.7355, 0.3328], ["O", 0.1218, 0.7788, 0.434], ["B", 0.533, 0.8601, 0.8023], ["O", 0.8367, 0.7595, 0.1054], ["O", 0.7885, 0.4027, 0.3201], ["O", 0.4876, 0.9132, 0.1824], ["Sc", 0.5364, 0.1542, 0.3709], ["O", 0.4852, 0.7783, 0.4402], ["O", 0.3022, 0.9993, 0.4015], ["Sc", 0.7387, 0.988, 0.291], ["B", 0.1781, 0.1773, 0.9972], ["B", 0.0329, 0.8971, 0.2198], ["O", 0.8396, 0.7062, 0.9146], ["O", 0.7814, 0.3369, 0.0816], ["B", 0.3022, 0.536, 0.9847], ["O", 0.3022, 0.9049, 0.9225], ["O", 0.2558, 0.2524, 0.9606]]}, "structure_after_r2scan": {"lattice_angstrom": [[11.824, 0.078, -0.189], [0.078, 11.977, 0.317], [-0.189, 0.317, 11.759]], "sites_fractional": [["Sc", 0.7331, 0.2887, 0.2383], ["O", 0.9219, 0.6374, 0.5706], ["O", 0.5031, 0.0331, 0.0561], ["O", 0.249, 0.3, 0.4665], ["O", 0.038, 0.5498, 0.9359], ["O", 0.2602, 0.7614, 0.6032], ["O", 0.063, 0.0146, 0.4478], ["B", 0.6829, 0.7901, 0.6873], ["O", 0.0726, 0.5393, 0.5022], ["O", 0.6919, 0.1582, 0.7283], ["O", 0.6517, 0.8071, 0.7952], ["O", 0.1215, 0.6271, 0.3151], ["O", 0.9703, 0.0558, 0.8592], ["O", 0.9456, 0.9422, 0.2938], ["B", 0.0699, 0.8895, 0.7265], ["O", 0.0456, 0.8368, 0.6289], ["B", 0.0127, 0.2571, 0.2661], ["B", 0.9734, 0.1331, 0.9404], ["Sc", 0.3231, 0.9912, 0.7747], ["Sc", 0.919, 0.6166, 0.8337], ["O", 0.7825, 0.7324, 0.6701], ["B", 0.9023, 0.1525, 0.1314], ["B", 0.5659, 0.1179, 0.0002], ["B", 0.5082, 0.459, 0.5375], ["B", 0.5803, 0.8147, 0.2271], ["Sc", 0.1768, 0.9131, 0.5354], ["B", 0.9628, 0.5332, 0.5441], ["O", 0.9614, 0.5082, 0.341], ["O", 0.6052, 0.2038, 0.058], ["B", 0.768, 0.2164, 0.6623], ["B", 0.8488, 0.4202, 0.6718], ["B", 0.8611, 0.7996, 0.0013], ["O", 0.7941, 0.3209, 0.6847], ["O", 0.5616, 0.4882, 0.4426], ["Sc", 0.286, 0.5598, 0.2534], ["Sc", 0.4225, 0.7785, 0.6251], ["B", 0.1607, 0.0255, 0.1306], ["O", 0.4126, 0.0677, 0.2454], ["O", 0.614, 0.8327, 0.5978], ["O", 0.8904, 0.1356, 0.0187], ["B", 0.4621, 0.945, 0.9774], ["O", 0.8176, 0.1586, 0.5776], ["B", 0.3848, 0.0133, 0.4966], ["O", 0.4134, 0.3216, 0.8368], ["Sc", 0.68, 0.5758, 0.359], ["O", 0.8136, 0.133, 0.2003], ["B", 0.7731, 0.7488, 0.1805], ["O", 0.6883, 0.8375, 0.1916], ["O", 0.5662, 0.3098, 0.2643], ["O", 0.7354, 0.6548, 0.4906], ["B", 0.3574, 0.3391, 0.4702], ["B", 0.4248, 0.4238, 0.8836], ["O", 0.555, 0.7149, 0.286], ["B", 0.5052, 0.0076, 0.1897], ["B", 0.461, 0.7288, 0.3582], ["O", 0.4903, 0.5031, 0.8317], ["O", 0.0042, 0.1892, 0.1785], ["O", 0.9178, 0.3197, 0.288], ["O", 0.236, 0.5614, 0.8893], ["B", 0.7947, 0.1251, 0.4731], ["O", 0.4583, 0.8682, 0.7644], ["O", 0.363, 0.6829, 0.3414], ["B", 0.0774, 0.5291, 0.3749], ["B", 0.8081, 0.6741, 0.5746], ["O", 0.7027, 0.2676, 0.8935], ["O", 0.1632, 0.4447, 0.3466], ["O", 0.8461, 0.4972, 0.7482], ["O", 0.5856, 0.107, 0.8878], ["B", 0.3163, 0.0195, 0.2885], ["B", 0.3334, 0.2391, 0.8502], ["O", 0.3423, 0.9671, 0.594], ["O", 0.7089, 0.1646, 0.4006], ["O", 0.0817, 0.806, 0.2363], ["O", 0.3359, 0.1499, 0.7853], ["O", 0.5501, 0.8788, 0.9456], ["B", 0.6594, 0.1818, 0.8347], ["O", 0.7608, 0.6503, 0.2308], ["O", 0.4835, 0.0624, 0.4861], ["B", 0.6029, 0.84, 0.4794], ["O", 0.4828, 0.6373, 0.6784], ["B", 0.5086, 0.5323, 0.7198], ["O", 0.0011, 0.8684, 0.8167], ["O", 0.1078, 0.2556, 0.3333], ["B", 0.8885, 0.427, 0.3222], ["O", 0.2675, 0.5711, 0.0919], ["O", 0.0605, 0.2063, 0.94], ["O", 0.6045, 0.0526, 0.2361], ["Sc", 0.1152, 0.6851, 0.6002], ["O", 0.0855, 0.6244, 0.7588], ["B", 0.948, 0.9443, 0.88], ["O", 0.1998, 0.101, 0.0533], ["O", 0.4326, 0.2882, 0.3981], ["B", 0.9664, 0.9997, 0.3961], ["O", 0.2254, 0.9923, 0.2257], ["O", 0.0564, 0.9754, 0.127], ["B", 0.1714, 0.3336, 0.3842], ["O", 0.1628, 0.9555, 0.7236], ["O", 0.394, 0.4211, 0.5334], ["O", 0.8592, 0.0397, 0.427], ["O", 0.9108, 0.4365, 0.5707], ["O", 0.5533, 0.4588, 0.6464], ["O", 0.3766, 0.4493, 0.9836], ["O", 0.4059, 0.444, 0.2644], ["O", 0.6692, 0.8922, 0.4074], ["B", 0.6864, 0.2759, 0.008], ["B", 0.4715, 0.3601, 0.304], ["O", 0.8787, 0.9094, 0.9625], ["B", 0.1227, 0.5764, 0.8664], ["B", 0.1027, 0.7396, 0.3338], ["O", 0.1106, 0.7788, 0.4373], ["B", 0.5516, 0.85, 0.8333], ["O", 0.8609, 0.7897, 0.1201], ["O", 0.7738, 0.434, 0.327], ["O", 0.4933, 0.8888, 0.2054], ["Sc", 0.5394, 0.1517, 0.3581], ["O", 0.4928, 0.7931, 0.4519], ["O", 0.308, 0.9952, 0.4039], ["Sc", 0.7533, 0.986, 0.2868], ["B", 0.1703, 0.185, 0.9727], ["B", 0.0287, 0.905, 0.2189], ["O", 0.8449, 0.7144, 0.9365], ["O", 0.7435, 0.3396, 0.0784], ["B", 0.2921, 0.5283, 0.9917], ["O", 0.357, 0.9514, 0.9417], ["O", 0.2527, 0.2511, 0.9306]]}, "run_times": ["r²SCAN and HSE06 on the channel's crystal in our DFT code (8 atoms): 44 s on 16 vCPUs (Intel Xeon).", "melt, quench and vibrations of the glass with PET-MAD, 6 runs (125 atoms): 2,431 to 2,560 s each on 4 vCPUs (AMD EPYC).", "r²SCAN relaxation of the glass in our DFT code, 6 runs (125 atoms): 290 to 943 s each on 16 vCPUs (AMD EPYC).", "levels of the glass in our DFT code, once with HSE06 and twice with dielectric-dependent PBE0, 6 runs (125 atoms): 259 to 428 s each on 16 vCPUs (AMD EPYC, Intel Xeon).", "melt and quench of the insulator on the channel with PET-MAD, 10 runs (254 atoms): 659 to 2,481 s each on 16 vCPUs (AMD EPYC, Intel Xeon).", "r²SCAN relaxation of the stack in our DFT code, 10 runs (254 atoms): 330 to 753 s each on 16 vCPUs (AMD EPYC, Intel Xeon)."]}